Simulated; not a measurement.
{"formula": "LaScPd2", "space_group": "P4/mmm", "property": "optical response and colour of a metal", "method": {"name": "r²SCAN", "program": "dft", "known_error": "In our tests on 21 metals, its reflectance near 633 nm missed the measured one by 4 percentage points in the median, but by 19 to 28 in copper, TiN and AuAl₂, and in an earlier test by 38 in VN."}, "notes": ["The spectrum is that of independent particles, without local fields or spin–orbit coupling. The free electrons' damping isn't calculated, but taken as 0.1 eV. The transitions between bands are smeared by 0.1 eV, and their lifetimes, which would smooth peaks and dips, are left out.", "A reflectance is a flat surface's at normal incidence, and the colour is that of its mirror reflection in daylight. They and ε are means over polarisations. The film is free-standing and has that mean ε, and the sunlight is AM1.5G. The sphere is far smaller than the wavelength, and a value for a range is a mean over photon energy.", "r²SCAN misplaces the f levels of La, so the transitions from or to them are unreliable.", "The lowest plasmon is taken as the first energy at which ε₁ rises through zero with an ε₂ under 2, or under 5 if that zero is sharp. The strongest peak of energy loss can lie far higher. Over 8 eV ε₁ often grazes zero, so the plasmon can be many eV wide, and another zero could have counted. Its energy hasn't been tested against measurement."], "values": {"unscreened_plasma_energy_of_free_electrons_eV": 5.28, "least_unscreened_plasma_energy_over_polarisations_eV": 4.68, "polarisation_of_plasmon_and_onset": "across c", "lowest_plasmon_eV": 10.74, "interband_onset_eV": null, "reflectance_percent": {"450 nm": 48, "550 nm": 52, "633 nm": 55, "650 nm": 56}, "permittivity_at_633_nm": {"ε1": -4.1, "ε2": 15}, "interband_ε2": {"0.5 eV": 43, "0.75 eV": 22, "1 eV": 15, "1.25 eV": 18, "1.5 eV": 18, "2 eV": 14, "3 eV": 7.8, "5 eV": 9.0}, "plasmonic_quality_−ε1/ε2_at_633_nm": 0.27, "colour_CIELAB": {"L*": 77, "a*": 1, "b*": 5, "C*": 5}, "sunlight_absorbed_by_an_opaque_piece_percent": 42, "daylight_through_a_10_nm_film_percent": 32, "width_of_hyperbolic_range_eV": 0.0, "absorption_of_a_small_sphere_in_water_um2_per_um3": {"400 to 700 nm": 23, "700 to 1350 nm": 7.1}, "mean_interband_ε2_from_800_to_2500_nm": 22}, "structure": {"cell": {"a": 3.411, "c": 7.206}, "sites": [["La", "1a", 0, 0, 0], ["Sc", "1b", 0, 0, 0.5], ["Pd", "2h", 0.5, 0.5, 0.294]], "relaxed_in": "r²SCAN", "starting_structure": "a calculated one from the Alexandria database"}, "ground_state": {"method": "r²SCAN", "program": "dft", "energy_above_hull_meV_per_atom": 72, "magnetic_order": "none"}, "notes_on_the_results": {"notes": ["The free electrons' plasma energy is 5.28 eV (5.6 across c and 4.7 along c). The plasmon is given for light polarised across c, where the crystal conducts best. That polarisation's ε₁ first rises through zero at 3.06 eV, but with an ε₂ of 7.3 that is too damped to count as a plasmon. The lowest zero that is sharp, or has little loss, is the plasmon at 10.74 eV.", "Up to 8 eV, the mean ε₂ of the transitions between bands has a local peak of 12 at 4.5 eV. For light polarised across c, the ε₂ of the transitions between bands is already over 1 at 0.3 eV, the lowest energy that is looked at, so no onset is given. A clear window, in which it stays under 1 just above the plasmon, is looked for only where the plasmon lies under 5 eV.", "At 633 nm, depending on the polarisation, it reflects 53% across c and 59% along c, a contrast of 6 points.", "Between 0.5 and 5 eV, a small sphere of it in water absorbs with its most prominent peak at 3.02 eV, where its cross-section for each volume is 37 μm² per μm³ and ε is −0.44 + 7.5i for the polarisation that absorbs most. By 5 eV that cross-section has risen further, to 58. The sphere's plasmon needs ε₁ near −3.5 and a small ε₂.", "From 4.54 eV to 4.86 eV, ε₁ is negative for one polarisation and positive for another, and that is the widest of several such stretches. But to count as hyperbolic it has to be larger in size than ε₂ in both, and no such range is 0.05 eV wide. Within that stretch it comes nearest at 4.59 eV, where ε is −1.0 + 13i across c and 0.79 + 10i along c."]}, "run_times": {"this_property": ["r²SCAN single point with independent-particle optics (4 atoms, 648 k-points, 324-point k-mesh for the optics, 83 bands, k·p interpolation between the k-points): 30 s on 4 vCPUs (AMD EPYC)."]}}